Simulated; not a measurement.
{"fragment": "RhCp", "formula": "RhC5H5", "abbreviations": {"Cp": "cyclopentadienyl, C5H5"}, "face": "Rh(100)", "about": "Part of a network of reactions for the thermal atomic layer deposition of Rh on itself. The slab was cut from the crystal at rev-vdW-DF2's lattice (a = 3.811 Å), and is 7.6 Å thick, with its lowest 60% of atoms held. In rev-vdW-DF2 its surface energy is 14% above that of the lowest face that was tried, (111). In rev-vdW-DF2's tests of this slab with Cl, CO and an adatom, a finer k-mesh than the energies' moved an energy of adsorption by up to 0.01 eV (0.6%), a wider cell (where the site was the same) by 0.007 eV (0.4%), and more held layers by 0.02 eV (1.1%), where the percentages are of those energies' mean size.", "method": "Plane-wave PAW DFT. rev-vdW-DF2 made the structures and vibrations, from starts that learned potentials proposed, and r²SCAN+rVV10, optB88-vdW and RPBE are single points on those structures. optB88-vdW is close kin to rev-vdW-DF2, so their agreement shows little, and RPBE has no dispersion, so it binds large fragments too weakly. A star marks what is adsorbed. Each fragment is alone in its cell on a clean face, where a film that grows is crowded and rough. Energies are electronic, with no zero-point energy unless they say so. The slab is Rh80, with its lowest 48 atoms held, in a cell of 1.16 nm² by 25 Å, with a dipole correction. Its k-mesh is 2×2 shifted for structures and 3×3 for energies, which are extrapolated from a Gaussian smearing of 0.2 eV. Each energy had a search for lower electronic states. rev-vdW-DF2's also tested for a magnet, and the other methods have spin only where it found one. Free molecules and solids were relaxed in rev-vdW-DF2 too, in cells and meshes of their own, and each method has one cutoff for them and the slab. Atoms count as bonded within 1.22 times the sum of their covalent radii plus 0.1 Å, and hollows of different stacking aren't told apart. Wavenumbers are with the slab held still, so by the reduced mass the stretch of a bond to one of its atoms is too low, by up to about half where that atom is much the lighter.", "search": "The learned potential PET-MAD relaxed 112 starts, which were made by docking it at random sites. It then tried 96 changes to the lowest. Another learned potential relaxed 144 more starts. DFT relaxed 5 of the proposed structures.", "known_errors": ["Against 9 binding energies of H, O and small molecules on Ru, Rh and Ir, derived from measurements, the mean absolute error was 0.33 eV (29% of the mean size) in rev-vdW-DF2, 0.49 (43%) in r²SCAN+rVV10, 0.33 (29%) in optB88-vdW and 0.29 (25%) in RPBE. In rev-vdW-DF2, all of them were too strong. RPBE's error is mostly that of NH₃ and two alkanes, which it binds too weakly or not at all. In rev-vdW-DF2, 7 differences between them of over 0.2 eV (0.61 on average) were 25% off, and 100% had the right sign. So rev-vdW-DF2 missed our pass mark (0.2 eV and 25%, with differences under 50% off and 85% right in sign). Trends between faces are barely tested. No measured case had a halogen, a precursor or a large ligand, or was on Mo or a compound.", "In all 26 whole reactions that were checked against tabulated enthalpies (of metal halides, carbonyls and RuO₄), all four methods put the way from the gaseous precursor to the film too far uphill, by a mean 1.6 to 1.9 eV a molecule (47% to 57% of the mean size). Their spread doesn't show this error, and how it's shared among the steps is unknown.", "A random 75 early fragments were searched again, about three times as hard and from another seed. In rev-vdW-DF2 that found a state over 0.1 eV lower (3% of a mean formation energy) in 6 of them, by at most 0.8 eV. The larger ones among them had had about 50 to 65 starts on PET-MAD, where later ones have 112."], "first_starts_that_became_something_else_on_PET-MAD": {"Rh(cyclo[CCHCHCHCH])* + H*": 1}, "formation_energy_eV": {"reaction": "Rh(solid) + 5 CH4(g) → Rh(Cp)* + 7.5 H2(g)", "rev-vdW-DF2": 4.41, "r²SCAN+rVV10": 4.91, "optB88-vdW": 4.38, "RPBE": 5.62, "range": "1.24 eV, 26% of their mean size (0.53 eV without RPBE)", "signs": "agree"}, "in_rev-vdW-DF2": {"bonded": "Rh to 4 Rh", "bonds_to_the_slab_Å": {"Rh1–Rh(s)": [2.58, 2.58, 2.59, 2.59]}, "own_bonds_Å": {"Rh1–C2": 2.21, "Rh1–C4": 2.21, "C2–C4": 1.44, "Rh1–C6": 2.23, "C4–C6": 1.43, "Rh1–C8": 2.23, "C6–C8": 1.43, "Rh1–C10": 2.22, "C2–C10": 1.44, "C8–C10": 1.43}, "bader_charge_e": 0.22, "bader_charges_e": {"Rh1": 0.22, "C2": -0.08, "C4": -0.08, "C6": -0.07, "C8": -0.07, "C10": -0.08}, "work_function_eV": {"clean": 5.37, "with_it": 4.54}, "d_band_centre_of_the_bonded_atoms_when_clean_eV": -1.69, "largest_move_of_a_slab_atom_Å": 0.05, "wavenumbers_cm-1": "38 53 57 115 115 135 313 314 323 551 552 785 801 802 807 808 877 882 989 989 1038 1040 1097 1245 1326 1329 1399 1400 3139 3141 3152 3153 3162", "poses_and_their_eV_above_it_on_the_structures_mesh": [["Rh to 4 Rh; C to 1 Rh (×4)", -0.05], ["Rh to 4 Rh", 0.0], ["Rh to 4 Rh; C to 1 Rh (×2)", 0.54]], "structure_Å": "Rh1 0.00 0.00 1.77; C2 -0.03 1.20 3.62; H3 -0.05 2.28 3.61; C4 -1.17 0.33 3.62; H5 -2.21 0.64 3.61; C6 -0.69 -1.03 3.63; H7 -1.31 -1.92 3.61; C8 0.74 -0.99 3.63; H9 1.39 -1.86 3.61; C10 1.15 0.38 3.63; H11 2.18 0.73 3.62; Rh(s) 1.36 1.35 0.04; Rh(s) 1.36 -1.37 0.04; Rh(s) -1.36 1.35 0.04; Rh(s) -1.36 -1.37 0.04"}, "run_times": ["a search for a fragment's poses with the learned potential PET-MAD (91 atoms): 634 s on 16 vCPUs (AMD EPYC).", "relaxations with a learned potential, and not DFT (91 atoms): 31 s on one shared H100.", "rev-vdW-DF2 relaxation of a slab, 6 runs (80 to 91 atoms): 67 to 407 s each on 16 vCPUs (AMD EPYC, Intel Xeon).", "rev-vdW-DF2 single point on a slab, with a search for lower electronic states, 4 runs (80 to 91 atoms): 36 to 1,226 s each on 16 vCPUs (AMD EPYC, Intel Xeon).", "r²SCAN+rVV10 single point on a slab, with a search for lower electronic states, 2 runs (80 to 91 atoms): 157 to 847 s each on 16 vCPUs (AMD EPYC, Intel Xeon).", "optB88-vdW single point on a slab, with a search for lower electronic states, 2 runs (80 to 91 atoms): 83 to 129 s each on 16 vCPUs (AMD EPYC, Intel Xeon).", "RPBE single point on a slab, with a search for lower electronic states, 2 runs (80 to 91 atoms): 126 to 153 s each on 16 vCPUs (Intel Xeon).", "rev-vdW-DF2 force constants of an adsorbate by finite differences in the DFT code, 2 runs (91 atoms): 1,027 to 1,075 s each on 16 vCPUs (Intel Xeon)."]}